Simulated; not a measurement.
{"formula": "Ca4ReN5", "space_group": "I4", "property": "Bader charges", "method": {"name": "r²SCAN, with Bader's analysis of the density", "program": "our DFT code", "known_error": "In our tests on over 100 crystals, our DFT code's and VASP's mean charges of an element differed by 0.01 e in the median, and by about 0.3 e at most, in perchlorates, where our DFT code's match a calculation with all the electrons."}, "notes": ["Sites are numbered by element in the order of the structure's list, and are given only where an element's atoms differ by 0.05 e or more.", "A Bader charge is not an oxidation state: in a salt it's usually smaller, and in an alloy it also counts how the atoms share the space.", "Our own script averages the atoms' charges, and gives any maximum of the density on a bond between two like atoms of a non-metal or metalloid to those atoms.", "The values leave out spin–orbit coupling.", "The remaining notes are on the crystal's structure and ground state.", "The gap in r²SCAN is typically 20 to 30% too narrow, by our tests."], "structure": {"cell": {"a": 7.404, "c": 5.045}, "sites": [["Ca", "8c", 0.1052, 0.3012, 0], ["Re", "2a", 0, 0, 0.4392], ["N", "2a", 0, 0, 0.0853], ["N", "8c", 0.0821, 0.2534, 0.5083]], "relaxed_in": "r²SCAN", "starting_structure": "a calculated one from the Alexandria database"}, "values": {"mean_charges_e": {"Ca": 1.45, "Re": 2.27, "N": -1.61}, "charges_of_unlike_sites_e": {"N1": -1.4, "N2": -1.66}, "mean_basin_volumes_Å3": {"Ca": 12.0, "Re": 11.6, "N": 15.7}}, "ground_state": {"method": "r²SCAN", "program": "our DFT code", "energy_above_hull_meV_per_atom": 0, "magnetic_order": "none"}, "run_times": {"this_property": ["Our DFT code, r²SCAN single point with Bader charges (10 atoms, 320 k-points): 18 s on 4 vCPUs (Intel Xeon)."]}}